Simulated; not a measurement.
{"formula": "TlFeF3", "space_group": "Cmmm", "property": "effective masses", "method": {"name": "r²SCAN+U without spin–orbit coupling or phonons, as the bare bands' conductivity masses, averaged over each edge's carriers at 300 K", "program": "The DFT code and BoltzTraP2 26.3.1"}, "notes": ["A carrier's mass is the harmonic mean over directions.", "The distance to the next band is the least at one k-point, among the states within 0.1 eV of the edge.", "Spin–orbit coupling on its heavy atoms can change the masses markedly.", "The moments are held in their order, which a real crystal may have lost at 300 K. Another order, even of nearly the same energy, can halve or double a heavy mass.", "Values are capped at 50 mₑ. A heavier mass is only rough, and the interpolation's noise can make it far too light.", "These masses can depend strongly on the U, and with the same U two codes differed by a quarter in one of our tests. Real carriers in such a crystal may hop as small polarons, which are left out.", "The remaining notes are on the crystal's structure and ground state.", "In our tests on five chlorides and bromides, the gap in r²SCAN with a U was up to 1.5 eV too narrow. We have tested no fluoride, whose gap may be several eV too narrow.", "With spin–orbit coupling a gap in r²SCAN+U is usually too narrow, so it needn't be nearer the real one than the gap without.", "r²SCAN+U can choose the wrong magnetic order, or give one to a crystal that really has none.", "With a U, an order of the d orbitals can distort a crystal far more than it really does."], "caution": "Some of these results are doubtful; see the notes after them.", "structure": {"cell": {"a": 5.764, "b": 5.97, "c": 4.247}, "sites": [["Tl", "2a", 0, 0, 0], ["Fe", "2c", 0.5, 0, 0.5], ["F", "2b", 0.5, 0, 0], ["F", "4f", 0.25, 0.25, 0.5]], "relaxed_in": "r²SCAN+U (U = 2.5 eV on Fe)", "starting_structure": "a calculated one from the Materials Cloud three-dimensional crystals database, as copied in the data set Massive Atomic Diversity"}, "values": {"electron_mass_mₑ": 0.48, "electron_masses_by_direction_mₑ": {"along a": 0.4, "along b": 0.42, "along c": 0.73}, "electron_density_of_states_mass_mₑ": 0.85, "effective_density_of_conduction_states_at_300_K_per_cm3": 1.9e+19, "distance_to_the_next_conduction_band_of_its_spin_eV": 0.78, "hole_mass_mₑ": "over 50", "hole_masses_by_direction_mₑ": {"along c": "over 50", "along a": "over 50", "along b": "over 50"}, "hole_density_of_states_mass_mₑ": 30, "effective_density_of_valence_states_at_300_K_per_cm3": 4.2e+21, "distance_to_the_next_valence_band_of_its_spin_eV": 1.82}, "ground_state": {"method": "r²SCAN+U", "program": "dft", "energy_above_hull_meV_per_atom": 0, "magnetic_order": "antiferromagnetic"}, "notes_on_the_results": {"notes": ["Holes: 55 mₑ along c, 100 along a and 140 along b, with a harmonic mean of 86. Their density-of-states mass, with all bands and valleys, is 30.4 mₑ. At the edge's own wavevector, the next band of its spin lies 2.08 eV lower. Among the states within 0.1 eV of the edge, that vertical distance falls to about 1.82 eV.", "The magnetic cell is twice as large as the crystal's primitive cell. That folds the bands, so the next band can be the same one, brought from another wavevector.", "The remaining notes are on the crystal's structure and ground state.", "The crystal's relaxation began in space group Pm-3m with 5 atoms in the primitive cell, and didn't keep that symmetry."], "on_the_method": {"known_error": "We have no test on magnets or on bands as narrow as its holes', whose masses depend strongly on the functional and the U, and whose real carriers often hop as small polarons."}}, "run_times": {"this_property": ["r²SCAN+U single point with band energies, 6 runs (10 atoms, 300 k-points, spin-polarised): from 10 s (bands at 64 k-points) to 21 s (bands at 320 k-points) on 16 vCPUs (AMD EPYC), summing to 97 s.", "BoltzTraP2, band interpolation and Boltzmann transport (10 atoms, 4 bands, 701 irreducible k-points): 28 s on 4 vCPUs (Intel Xeon).", "Together these used 28 vCPU-minutes."]}}